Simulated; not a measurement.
{"property": "capture of carriers at a defect's level", "host": "α-Al₂O₃", "formula": "Al2O3", "space_group": "R-3c", "defect": "Cl on a site of O", "symbol": "Cl_O", "level": "(0/-1)", "series": ["Capture at the levels of Cl_O in α-Al₂O₃", "Capture at the (0/-1) level of Cl_O in α-Al₂O₃, alone and with a neighbouring defect", "Capture at the (0/-1) level of defects on a site of O in α-Al₂O₃", "Capture at the (0/-1) level of Cl on an anion's site, in several hosts"], "method": "Every value is calculated by DFT, and not measured, in our plane-wave PAW DFT code. Each is under its method's name: the screened hybrid HSE06; DD-r²SCAN, which is r²SCAN with a share of 1/ε∞ = 0.322 of unscreened exact exchange; the middle-range hybrid HISS; or plain r²SCAN, whose gap is too narrow. The cell has 190 sites, on r²SCAN's lattice, with one mean-value k-point and smooth cutoffs centred on 510 eV (HSE06 and HISS) and 540 eV (DD-r²SCAN and r²SCAN). Each charge's start came from a search of many sites, shapes and spins in r²SCAN and HSE06, on an earlier build. HSE06 relaxed those starts. To find two states that a downhill path joins, one charge's structure is then given the other charge and relaxed. Each method relaxed both states at those spins, and followed each along the line through the minima, with closed shells kept unpolarised. Lower electronic states were searched for at both minima's structures, and not at the other points. The points take a looser SCF tolerance than the default, which moved a test's energy by under 0.2 meV. Where the carrier leaves its orbital on the defect, the difference of the two curves is extended as a straight line. Levels have Kumagai and Oba's correction (Phys. Rev. B 89, 195205), and count from that method's own band edges. The ions beyond the cell are added, as a second vibration that a point charge displaces, to the relaxation energies, Huang–Rhys factors, light, barriers and cross-sections. Cross-sections follow Alkauskas, Yan and Van de Walle (Phys. Rev. B 90, 075202), on each method's anharmonic curves. All take HSE06's electron–phonon coupling with the bands within 26 meV of the edge, uncorrected for the cell's charge, and a point charge's Sommerfeld factor at HSE06's harmonic mean mass. That analysis is by our own code. There is no spin–orbit coupling, dispersion term, vibrational entropy or narrowing of the gap by vibrations.", "lab_check": {"result": "This kind missed most of the marks that were set before it was compared with measurements. Only its levels passed. The figures are HSE06's, mostly for Si, Ge and GaN, and no gate oxide or silicon nitride was checked.", "levels": "Passed in HSE06 and DD-r²SCAN, and missed in the other two. 55 of 57 were found, and missed by 0.13 eV on average (10% of the gap), and by up to 0.67. DD-r²SCAN's missed by 0.13, HISS's by 0.18 and r²SCAN's by 0.28. Differences within a host missed by 0.14 eV, which is 90% of their mean size, though those over 0.2 eV had the right sign in 93% of pairs. The only three in oxides (Ga₂O₃ and ZnO) were all about 0.4 eV too shallow (34 to 71% of their depth). HSE06's gaps of GaN and AlN are 8% too narrow, and the other hybrids' 5 to 16% too wide. Oxides' gaps may be further off.", "relaxation_energies": "Missed. 20 were too large by 0.17 eV on average (53% of the measured mean), as an offset and not a factor, and the other hybrids' were larger still. In GaN about 0.07 eV of that comes from how the measured ones are defined. Changes within a host were good to 28%, and those over 0.1 eV had the right sign in 96% of pairs. Ten phonon energies were 37% too low, largely as they leave out the ions beyond the cell.", "light": "Missed. All 16 energies were too low, by 0.45 eV on average (17%; DD-r²SCAN's missed by 12% and HISS's by 11%) and by up to 1.3 in ZnO, though changes over 0.2 eV within a host all had the right sign. Ten widths in GaN were within 11% on average, but their order was unreliable.", "cross_sections": "Missed badly. 30 of 44 got a value. The 16 that release under three times their relaxation energy were off by a median factor of 10, and by up to 10⁵. The other 14 were off by a median factor of about 6,000, and by up to 10¹⁰ or more, nearly all too low, as were all 7 at attractive centres.", "barriers": "Missed. The cross-sections' own had a value for only 11, which missed by 0.02 eV on average, or as much as their size. Of the 16 classical barriers on the curves, 8 were under 0.1 eV, and the rest were 0.12 to 2.3 eV. So a high barrier or a small cross-section here doesn't show that the real capture is slow."}, "known_error": "A random sample, of 69 levels of 25 defects, was repeated in HSE06 in a cell about twice as large, at one k-point. In gaps over 2 eV the levels moved by 0.3% of the gap on average, the relaxation energies by 1.5% of their mean and the barriers by 5% of theirs. In narrower gaps those were 1.3%, 7% and 27%, the last mostly in a few cases. Cross-sections typically moved under twofold, but at worst by over 10⁵ (in Ge). By the later, fuller set of those repeats, about one in nine distances between the minima, and one in seven Huang–Rhys factors, moved by 10% or more. Searching 26 crossings in all coordinates changed their barriers by about 20% of their mean, and lowered 5 by over 0.1 eV. In a small cell, VASP's HSE06 repeated 172 sums of the two relaxation energies to 0.3% of their mean in the wider gaps, and to 0.5% in the narrower. In one more it ended in another electronic state, and was 55% higher. A barrier that rests on an extended curve is rough. Searching 61 defects again, with three times the random moves, found a lower state at 7 of their 183 stable charges (4%).", "definitions": "Q is the mass-weighted distance along the straight line from the higher charge's minimum (x = 0) to the lower's (x = 1). A charge's relaxation energy is its energy at the other's structure above its own minimum. Its phonon energy is from the cell's curvature along Q about that minimum, and its Huang–Rhys factor counts the phonons in its relaxation. A barrier on the curves is the least classical energy at which the two states meet, with the carrier at its band's edge. Tunnelling or a crossing off the line can make a real activation energy far lower, and a repulsive centre's field adds to it. Marcus's is (released − λ)²/4λ, for the mean relaxation energy λ, where the two are within twofold. A capture is inverted if it releases more than the final charge's relaxation energy. Light's energies are vertical ones, between the level and that band's edge. They're given where they lie in the gap and both charges keep the carrier on the defect, and don't show that it glows. A width is at half height, for a Gaussian. It takes one vibration along the line for all those in the cell, and so is narrower than they would give wherever soft and stiff ones both take part. A cross-section is for direct capture by many phonons alone, into one final structure, and is the coefficient over √(3kT/m), with the density-of-states mass. It leaves out capture through excited or hydrogen-like states, other vibrations, Auger capture and light, so a real one can be far larger. The carrier is taken to be in its band, though many oxides trap holes by themselves. A host's atom between the sites, with an empty site beside it, has sometimes just swung aside by about 1 Å, with its bonds whole. A small v is a vacancy.", "notes_with_values_in_HSE06_unless_they_name_another_method": ["Some of these results are doubtful; see the notes after them."], "band_gap_eV": {"HSE06": 8.11, "DD-r²SCAN": 10.15, "HISS": 9.45, "r²SCAN": 7.15}, "level_above_valence_band_eV": {"HSE06": 7.24, "DD-r²SCAN": 8.58, "HISS": 8.08, "r²SCAN": 6.61}, "distance_between_the_minima_u½Å": {"HSE06": 1.94, "DD-r²SCAN": 2.06, "HISS": 2.13, "r²SCAN": 1.79}, "longest_move_of_an_atom_Å": {"HSE06": 0.21, "DD-r²SCAN": 0.22, "HISS": 0.24, "r²SCAN": 0.18}, "part_of_each_relaxation_energy_from_ions_beyond_the_cell_eV": 0.39, "states": [{"charge": 0, "net_spin_μB": 1, "structure_in_HSE06": "One Al lies between the sites, with 3 O at 1.77 to 1.79 Å and 1 Cl at 2.67 Å. One Cl lies on a 4-fold site of O, with 4 Al at 2.14 to 2.67 Å and 6 O at 2.63 to 2.75 Å. A 6-fold site of Al is empty, 1.06 Å from the Al and 1.90 Å from the Cl. Those two atoms are 2.67 Å apart.", "relaxation_energy_eV": {"HSE06": 1.86, "DD-r²SCAN": 2.0, "HISS": 2.05, "r²SCAN": 1.81}, "phonon_energy_meV": {"HSE06": 54, "DD-r²SCAN": 54, "HISS": 53, "r²SCAN": 57}, "Huang_Rhys_factor": {"HSE06": 31.0, "DD-r²SCAN": 33.0, "HISS": 35.0, "r²SCAN": 29.0}}, {"charge": -1, "net_spin_μB": 0, "structure_in_HSE06": "One Al lies between the sites, with 3 O at 1.80 to 1.83 Å. One Cl lies on a 4-fold site of O, with 3 Al at 2.14 to 2.22 Å and 6 O at 2.63 to 2.76 Å. A 6-fold site of Al is empty, 1.26 Å from the Al and 1.89 Å from the Cl. Those two atoms are 2.84 Å apart.", "relaxation_is_a_rough_one_from_an_extended_curve_in": "HSE06 and r²SCAN", "relaxation_energy_eV": {"HSE06": 1.59, "DD-r²SCAN": 1.78, "HISS": 1.86, "r²SCAN": 1.43}, "phonon_energy_meV": {"HSE06": 60, "DD-r²SCAN": 59, "HISS": 59, "r²SCAN": 63}, "Huang_Rhys_factor": {"HSE06": 24.0, "DD-r²SCAN": 27.0, "HISS": 29.0, "r²SCAN": 20.0}}], "electron_capture": {"reaction": "Cl_O(0) + e⁻ → Cl_O(-1)", "centre": "neutral", "energy_released_eV": {"HSE06": 0.87, "DD-r²SCAN": 1.57, "HISS": 1.36, "r²SCAN": 0.54}, "barrier_rests_on_an_extended_curve_in": "HSE06", "barrier_on_the_curves_eV": {"DD-r²SCAN": 0.01, "HISS": 0.05}, "Marcus's_barrier_eV": {"HSE06": 0.11, "DD-r²SCAN": 0.01, "HISS": 0.04, "r²SCAN": 0.18}, "absorbed_light_that_frees_the_carrier_eV": {"HSE06": 2.73, "DD-r²SCAN": 3.57, "HISS": 3.41, "r²SCAN": 2.34}, "doubts_on_the_cross_section": "A value over 1.1e-13 cm² passes what s-wave scattering allows at 300 K, so it only shows that the capture is very fast.", "direct_multiphonon_cross_section_at_300_K_cm²": {"HSE06": 1.4e-14, "DD-r²SCAN": 2.4e-13, "HISS": 8.3e-14, "r²SCAN": 9.8e-16}, "its_range_among_the_hybrids_in_decades": 1.2, "in_HSE06": {"coupling_eV_per_u½Å": 0.27, "coupling_taken_at": "Cl_O(-1)", "Sommerfeld_factor_at_300_K": 1.0, "coefficient_at_300_K_cm³_per_s": 2.6e-07, "cross_section_cm²": {"150 K": 1.3e-14, "450 K": 1.7e-14}, "its_activation_energy_near_300_K_eV": 0.01}}, "hole_capture": {"reaction": "Cl_O(-1) + h⁺ → Cl_O(0)", "centre": "attractive", "energy_released_eV": {"HSE06": 7.24, "DD-r²SCAN": 8.58, "HISS": 8.08, "r²SCAN": 6.61}, "barrier_on_the_curves_eV": {"HSE06": "over 2.5", "DD-r²SCAN": "over 2.5", "HISS": "over 2.5", "r²SCAN": "over 2.5"}, "Marcus's_barrier_eV": {"HSE06": "over 2.5", "DD-r²SCAN": "over 2.5", "HISS": "over 2.5", "r²SCAN": "over 2.5"}, "emitted_light_eV": {"HSE06": 5.38, "DD-r²SCAN": 6.58, "HISS": 6.04, "r²SCAN": 4.81}, "its_width_at_0_K_eV": {"HSE06": 0.84, "DD-r²SCAN": 0.86, "HISS": 0.86, "r²SCAN": 0.86}, "doubts_on_the_cross_section": "In HSE06 the capture releases over three times its relaxation energy, where one vibration gives far too little, and other routes usually take over. An attractive centre often captures much faster through its hydrogen-like states.", "direct_multiphonon_cross_section_at_300_K_cm²": {"HSE06": "under 1e-24", "DD-r²SCAN": "under 1e-24", "HISS": "under 1e-24", "r²SCAN": "under 1e-24"}, "in_HSE06": {"coupling_eV_per_u½Å": 0.011, "coupling_taken_at": "Cl_O(-1)", "Sommerfeld_factor_at_300_K": 15.0}}, "agreement_between_methods": {"the_level_lies": {"in the gap's upper half": "HSE06, DD-r²SCAN, HISS and r²SCAN"}, "the_lower_barrier_on_the_curves_is": {"the electron's": "HSE06, DD-r²SCAN, HISS and r²SCAN"}, "the_electron's_capture_is": {"not inverted": "HSE06, DD-r²SCAN, HISS and r²SCAN"}, "the_hole's_capture_is": {"inverted": "HSE06, DD-r²SCAN, HISS and r²SCAN"}, "range_of_λ_among_the_hybrids_as_percent_of_its_mean": 12}, "atoms_in_HSE06": {"orbital_that_takes_the_carrier": "By Löwdin's projections at x = 0.5 and one k-point, which can make like atoms differ, it has 32% on Al1 (mostly s), 20% on Al5 (mostly p), 8% on O6 (mostly p), 7% on O7 (mostly p) and 7% on O8 (mostly p), and 5% on the half of the atoms that is furthest from the defect.", "columns": "atom | place at x = 0, in Å from the defect's middle | move to x = 1, in Å | moments at x = 0 and 1, in μB", "nearest_atoms": ["Cl1 | -0.46 -0.87 -1.14 | 0.01 0.00 0.00 | 0.00 0.00", "Al1 | 0.21 0.43 1.10 | 0.01 0.00 0.21 | 0.31 0.00", "O1 | 1.03 1.98 0.89 | 0.00 0.00 -0.01 | 0.04 0.00", "O2 | 1.22 -1.03 0.93 | 0.01 0.00 0.00 | 0.04 0.00", "O3 | -1.57 0.33 0.97 | -0.01 0.00 0.00 | 0.04 0.00", "O4 | -0.49 1.78 -1.41 | 0.00 0.01 -0.03 | 0.00 0.00", "Al2 | -2.42 -0.96 -0.29 | 0.02 0.01 0.01 | 0.00 0.00", "O5 | 1.81 0.45 -1.43 | 0.01 0.00 -0.03 | 0.00 0.00", "Al3 | 0.35 -2.51 -2.27 | 0.00 0.01 0.00 | 0.00 0.00", "Al4 | 0.35 0.58 -2.63 | 0.00 0.00 0.00 | 0.00 0.00", "O6 | -0.74 1.93 3.10 | -0.10 0.17 0.05 | 0.09 0.00", "O7 | -0.56 -1.16 3.11 | -0.09 -0.16 0.05 | 0.09 0.00", "O8 | 2.02 0.53 3.08 | 0.18 0.00 0.04 | 0.08 0.00", "Al5 | 0.25 0.44 3.79 | 0.00 0.00 -0.08 | 0.16 0.00", "Al6 | -2.15 1.82 4.41 | 0.00 0.01 0.01 | 0.01 0.00", "Al7 | 0.24 -2.33 4.41 | -0.01 -0.01 0.01 | 0.01 0.00"]}, "curves_in_HSE06": {"columns": "x | Q in u½Å | the cell's energy in eV above its own minimum, of Cl_O(0) | of Cl_O(-1). Brackets mark a point that the curve leaves out, as one charge's electrons are changing their state there or before it, and a dash one that wasn't obtained.", "points": ["-2.28 | -4.41 | 3.811 | –", "-1.32 | -2.55 | 1.201 | (2.488)", "-0.72 | -1.40 | 0.526 | (1.931)", "-0.32 | -0.62 | 0.122 | (1.542)", "0.00 | 0.00 | 0.000 | (1.111)", "0.25 | 0.48 | 0.084 | 0.722", "0.50 | 0.97 | 0.349 | 0.358", "0.75 | 1.45 | 0.806 | 0.097", "1.00 | 1.94 | 1.464 | 0.000", "1.31 | 2.53 | 2.552 | 0.162", "1.58 | 3.07 | 3.819 | 0.614", "1.87 | 3.62 | 5.405 | 1.412", "2.16 | 4.19 | 7.345 | 2.613"]}, "host_crystal": {"primitive_cell_Å": ["-4.7596 0.0000 0.0000", "2.3798 -4.1219 0.0000", "-2.3798 1.3740 4.3321"], "supercell_matrix": [[-2, -3, -1], [0, 2, -1], [3, 0, -1]], "nearest_image_Å": 12.7, "means_over_directions_in_r²SCAN": {"optical_permittivity": 3.1, "static_permittivity": 10.1, "mean_longitudinal_optical_phonon_meV": 108}, "masses_of_one_band_and_valley_in_HSE06": {"electron": {"density_of_states": 0.38, "harmonic_mean": 0.38}, "hole": {"density_of_states": 2.1, "harmonic_mean": 0.9}}}, "notes_on_the_results": {"notes_with_values_in_HSE06_unless_they_name_another_method": ["Cl_O(0) is never the lowest charge (a negative U), by at least 0.53 eV: +1 and -1 are equal at 7.77 eV from the valence band's edge."]}, "run_times": ["HSE06 relaxation and search for lower electronic states in our DFT code, 3 runs (190 atoms): 21 to 25 s each on one H100.", "HSE06 in our DFT code: both charges' relaxations, the points of both curves, and the searches for lower electronic states (190 atoms): 145 s on one H100.", "HSE06 relaxation of the perfect supercell, and band edges in the primitive cell, in our DFT code (190 atoms): 22 s on one H200.", "HSE06 electron–phonon couplings with the band edges in our DFT code (190 atoms): 114 s on one H100.", "DD-r²SCAN in our DFT code: both charges' relaxations, the points of both curves, and the searches for lower electronic states (190 atoms): 230 s on one H100.", "DD-r²SCAN relaxation of the perfect supercell, and band edges in the primitive cell, in our DFT code (190 atoms): 14 s on one H200.", "HISS in our DFT code: both charges' relaxations, the points of both curves, and the searches for lower electronic states (190 atoms): 214 s on one H100.", "HISS relaxation of the perfect supercell, and band edges in the primitive cell, in our DFT code (190 atoms): 28 s on one H200.", "r²SCAN in our DFT code: both charges' relaxations, the points of both curves, and the searches for lower electronic states (190 atoms): 670 s on 32 vCPUs (AMD EPYC 9755).", "r²SCAN relaxation of the perfect supercell, and band edges in the primitive cell, in our DFT code (190 atoms): 12 s on 32 vCPUs (AMD EPYC)."]}